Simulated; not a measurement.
{"formula": "La4Al2O9", "space_group": "P2_1/c", "property": "lattice thermal conductivity", "of": {"temperature_K": 300}, "method": {"name": "the phonons' Boltzmann equation with three-phonon, four-phonon and isotope scattering, and wave-like tunnelling between branches, on forces from r²SCAN", "program": "The DFT code, phono3py 4.13 and FourPhonon 1.3, with our own scripts for the force constants", "known_error": "In our test of r²SCAN near 300 K on 44 crystals that are bonded in three dimensions, it lay typically 13% above single crystals' measured values and 50% above polycrystals', and one in ten was off by a factor of 2."}, "notes": ["The crystal is taken as perfectly ordered, and any mixing of its elements on one kind of site, as in a solid solution, would usually lower the conductivity, and greatly if their masses differ widely.", "The conductivity is a mean over directions, for the perfect lattice as it is at 0 K, whether or not that survives to this temperature.", "The force constants were fitted to the forces in 70 randomly displaced supercells, with Born charges found by perturbation theory with r²SCAN.", "The strongest bonds set the cubic forces' share, which says little of a loosely held atom.", "The carriers' medians are weighted by the heat that each mode carries, and that of the free path needn't be the product of the other two. These medians follow whichever modes still carry the heat, so more scattering can raise them.", "Branches are counted from the lowest at each wavevector.", "The phonons' mesh has 45 wavevectors, and a listed mode's share of the heat is that of all its equivalent wavevectors together. The modes nearest Γ also stand for the longer waves that the mesh misses, so their shares, and those of the lowest frequencies, depend on the mesh.", "Tunnelling between branches is in the conductivity, and is left out of the shares of the heat and of the medians.", "An element's sites are numbered in the order in which the structure lists them.", "Wavevectors q are in the reciprocal axes of the conventional cell.", "The remaining notes are on the crystal's structure and ground state.", "The gap in r²SCAN is typically 20 to 30% too narrow, by our tests."], "structure": {"cell": {"a": 7.946, "b": 11.087, "c": 11.449, "beta": 109.82}, "sites": [["La", "4e", 0.0246, 0.0943, 0.2922], ["La", "4e", 0.1667, 0.6256, 0.5737], ["La", "4e", 0.3369, 0.1262, 0.9173], ["La", "4e", 0.4721, 0.5811, 0.188], ["Al", "4e", 0.1503, 0.1937, 0.6229], ["Al", "4e", 0.2721, 0.6957, 0.8689], ["O", "4e", 0.0633, 0.7392, 0.8778], ["O", "4e", 0.0703, 0.0079, 0.8981], ["O", "4e", 0.1374, 0.2284, 0.4708], ["O", "4e", 0.2029, 0.0445, 0.6748], ["O", "4e", 0.2694, 0.7172, 0.2388], ["O", "4e", 0.281, 0.2156, 0.2471], ["O", "4e", 0.279, 0.5443, 0.8268], ["O", "4e", 0.4146, 0.7336, 0.0172], ["O", "4e", 0.4252, 0, 0.1064]], "relaxed_in": "r²SCAN", "starting_structure": "a calculated one from the Materials Project"}, "values": {"conductivity_W_per_m_K": 2.2, "conductivity_by_axis_W_per_m_K": {"a": 2.4, "b": 2.0, "c": 2.0}, "isotopically_pure_conductivity_W_per_m_K": 2.2, "conductivity_in_100_nm_grains_W_per_m_K": 1.6, "conductivity_by_axis_within_one_100_nm_grain_W_per_m_K": {"a": 1.9, "b": 1.6, "c": 1.5}, "frequency_below_which_heat_is_carried_in_100_nm_grains_cm-1": {"50%": 51, "90%": 241}, "percent_of_heat_by_the_lowest_three_branches_in_100_nm_grains": 68, "lattice_thermal_diffusivity_mm2_per_s": 1.1, "isochoric_heat_capacity_MJ_per_m3_K": 2.05, "heat_carriers": {"median_free_path_nm": 33, "median_speed_km_per_s": 2.8, "median_lifetime_ps": 11, "percent_of_heat_capacity_that_carries_half_the_heat": 0.38}, "frequency_below_which_heat_is_carried_cm-1": {"50%": 42, "90%": 146}, "percent_of_heat_by_frequency_cm-1": {"0 to 50": 60, "50 to 100": 26, "100 to 150": 4, "150 to 200": 2, "200 to 250": 1, "250 to 300": 1, "300 to 350": 1, "over 350": 5}, "percent_of_heat_by_branch": {"1": 33, "2": 33, "3": 12, "4": 3, "5": 1, "6": 0, "7 to 180": 17}, "modes_that_carry_the_most_heat": [{"branch": 1, "at": "q = (1/5, 0, 0)", "equivalent_wavevectors": 2, "frequency_cm-1": 27, "speed_km_per_s": 3.0, "lifetime_ps": 51, "percent_of_heat": 9.0}, {"branch": 1, "at": "q = (0, 0, 1/3)", "equivalent_wavevectors": 2, "frequency_cm-1": 31, "speed_km_per_s": 2.8, "lifetime_ps": 39, "percent_of_heat": 7.5}, {"branch": 2, "at": "q = (0, 0, 1/3)", "equivalent_wavevectors": 2, "frequency_cm-1": 34, "speed_km_per_s": 3.1, "lifetime_ps": 26, "percent_of_heat": 6.1}, {"branch": 2, "at": "q = (1/5, 0, 0)", "equivalent_wavevectors": 2, "frequency_cm-1": 30, "speed_km_per_s": 3.3, "lifetime_ps": 24, "percent_of_heat": 5.1}, {"branch": 2, "at": "q = (0, 1/3, 0)", "equivalent_wavevectors": 2, "frequency_cm-1": 34, "speed_km_per_s": 3.2, "lifetime_ps": 18, "percent_of_heat": 4.9}, {"branch": 2, "at": "q = (1/5, 1/3, 0)", "equivalent_wavevectors": 4, "frequency_cm-1": 42, "speed_km_per_s": 2.9, "lifetime_ps": 14, "percent_of_heat": 4.7}, {"branch": 1, "at": "q = (0, 1/3, 0)", "equivalent_wavevectors": 2, "frequency_cm-1": 33, "speed_km_per_s": 3.1, "lifetime_ps": 18, "percent_of_heat": 4.5}, {"branch": 3, "at": "q = (0, 1/3, 0)", "equivalent_wavevectors": 2, "frequency_cm-1": 61, "speed_km_per_s": 4.0, "lifetime_ps": 9.9, "percent_of_heat": 4.1}], "heat_capacity_weighted_anharmonic_linewidth_percent_of_frequency": 3.2, "cubic_forces_at_classical_thermal_displacements_percent_of_harmonic": 15, "four_phonon_percent_of_heat_carrying_phonons_scattering": 11, "tunnelling_percent_of_conductivity": 26}, "ground_state": {"method": "r²SCAN", "program": "dft", "energy_above_hull_meV_per_atom": 12, "magnetic_order": "none"}, "notes_on_the_results": {"notes": ["The conductivity would be 12% higher without four-phonon scattering, and unchanged in the relaxation-time approximation.", "Our own correction for the longest sound waves, which phono3py's mesh samples poorly, gives 21% of the conductivity.", "The grains' walls are taken to scatter every phonon. The conductivity in grains includes 0.57 W/(m K) of tunnelling, which was calculated again with the walls' scattering added to the modes' widths. The values by axis within one grain include tunnelling.", "Tunnelling isn't calculated again for the mean values without four-phonon scattering and with one isotope of each element, but is held at 0.57 W/(m K).", "By the fitted force constants, the lowest optical mode at Γ is 72 cm⁻¹, moving the atoms mostly along a, with 92% of its kinetic energy on La (53% on La2 and 29% on La3); and the lowest mode of the waves that double the cell, at q = (0, 0, 1/2), is 45 cm⁻¹, moving the atoms mostly along a, with 81% of its kinetic energy on La (23% on La2 and 20% on La1) and 14% on O. A mode can be low because its atoms are heavy, so these shares needn't show which atom is held most loosely.", "A separate calculation of its harmonic spectrum, by frozen waves, found no imaginary mode at its own wavevectors."]}, "run_times": {"this_property": ["Drawing of randomly displaced supercells: 10 s on 4 vCPUs (AMD EPYC).", "r²SCAN single point, 74 runs: from 31 s (180 atoms, 2 k-points) to 9.5 min (300 atoms, 4 k-points) on 16 vCPUs, summing to 2.1 h.", "r²SCAN DFPT permittivity and Born charges with their ground state (60 atoms, 12 k-points, further k-points of its own for the field's response): 65 s on 16 vCPUs (AMD EPYC).", "phono3py and FourPhonon, phonon Boltzmann transport with three-phonon scattering and randomly sampled four-phonon processes, after a fit of force constants to given forces (60 atoms, 45 three-phonon q-points): 19 min on 32 vCPUs (AMD EPYC).", "Together these used 44 vCPU-hours."]}}